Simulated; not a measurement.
{"formula": "Rb3CeSb2Te6", "space_group": "C2/m", "property": "effective masses", "method": {"name": "r²SCAN+rVV10 without spin–orbit coupling or phonons, as the bare bands' conductivity masses, averaged over each edge's carriers at 300 K", "program": "The DFT code and BoltzTraP2 26.3.1"}, "notes": ["A carrier's mass is the harmonic mean over directions.", "The distance to the next band is the least at one k-point, among the states within 0.1 eV of the edge.", "A density-of-states mass is that of one band with both spins which would hold as many carriers.", "Spin–orbit coupling on its heavy atoms can change the masses markedly.", "The moments are held in their order, which a real crystal may have lost at 300 K. Another order, even of nearly the same energy, can halve or double a heavy mass.", "Values are capped at 50 mₑ. A heavier mass is only rough, and the interpolation's noise can make it far too light.", "Coordinates of k are in the reciprocal axes of the conventional cell.", "The remaining notes are on the crystal's structure and ground state.", "r²SCAN leaves the 4f electron of trivalent Ce at the Fermi level, which can make an insulator a metal. A partly filled 4f shell has several states in r²SCAN, and a calculation can end in one that is up to 0.1 eV per atom above the lowest.", "With spin–orbit coupling a gap in r²SCAN+rVV10 is usually too narrow, so it needn't be nearer the real one than the gap without.", "r²SCAN+rVV10 can choose the wrong magnetic order, or give one to a crystal that really has none."], "caution": "Some of these results are doubtful; see the notes after them.", "structure": {"cell": {"a": 7.894, "b": 13.675, "c": 8.838, "beta": 107.36}, "sites": [["Rb", "2a", 0, 0, 0], ["Rb", "4g", 0, 0.3362, 0], ["Ce", "2d", 0, 0.5, 0.5], ["Sb", "4h", 0, 0.1671, 0.5], ["Te", "4i", 0.2233, 0, 0.7011], ["Te", "8j", 0.2396, 0.3281, 0.7024]], "relaxed_in": "r²SCAN+rVV10", "starting_structure": "a calculated one from the Alexandria database"}, "values": {"electron_mass_mₑ": 4.3, "electron_masses_by_direction_mₑ": {"along b": 2.9, "along a": 3.0, "normal to the ab plane": "over 50"}, "electron_density_of_states_mass_mₑ": 3.1, "effective_density_of_conduction_states_at_300_K_per_cm3": 1.4e+20, "conduction_bottom_at": "zone-boundary point k = (0, 0, 0.5)", "distance_to_the_next_conduction_band_of_its_spin_eV": 0.0, "distance_to_the_conduction_bottom_of_the_other_spin_eV": 0.07, "hole_mass_mₑ": "over 50", "hole_masses_by_direction_mₑ": {"at 14° from [10−1]": "over 50", "along b": "over 50", "at 7° from [101]": "over 50"}, "hole_density_of_states_mass_mₑ": 19, "effective_density_of_valence_states_at_300_K_per_cm3": 2.1e+21, "valence_top_at": "zone-boundary point k = (0, 1, 0)", "distance_to_the_next_valence_band_of_its_spin_eV": 0.7, "distance_to_the_valence_top_of_the_other_spin_eV": 0.7}, "ground_state": {"method": "r²SCAN+rVV10", "program": "dft", "energy_above_hull_meV_per_atom": 8, "magnetic_order": "ferromagnetic", "kind_of_order_is_decided_in_this_method": false}, "notes_on_the_results": {"notes": ["Electrons, whose edge lies at the zone-boundary point k = (0, 0, 0.5): 2.92 mₑ along b, 2.95 along a and 63 normal to the ab plane, with a harmonic mean of 4.30. Their density-of-states mass, that of one band with both spins which would hold as many carriers as all their valleys do, is 3.11 mₑ. At the edge's own wavevector, the next band of its spin lies 0.13 eV higher. Among the states within 0.1 eV of the edge, that vertical distance falls to zero. The other spin's edge lies about 0.07 eV higher.", "The valence band comes within 0.02 eV of its top at the zone-boundary point k = (0, 0, 0.5) too.", "Holes, whose edge lies at the zone-boundary point k = (0, 1, 0): 10000 mₑ at 14° from [10−1], 11000 along b and 16000 at 7° from [101], with a harmonic mean of 12000. Their band comes within 0.02 eV of that edge at the zone-boundary point k = (0, 0, 0.5), where the gap counts as direct. Their density-of-states mass, that of one band with both spins which would hold as many carriers as all their valleys do, is 19.0 mₑ. At the edge's own wavevector, the next band of its spin lies 0.73 eV lower. Among the states within 0.1 eV of the edge, that vertical distance falls to about 0.70 eV. The other spin's edge lies about 0.70 eV lower.", "HSE06 puts the valence top at zone-boundary point k = (0, 1, 0.5), so the holes' masses may differ from these.", "The gap of these bands, 1.00 eV, is well under HSE06's, 1.97, so their edges may be other states than the real ones, or have other shapes.", "The conduction band may be cerium's 4f, which r²SCAN misplaces.", "A check of the slopes at some points suggests that the interpolation makes the holes about 10% too light.", "The remaining notes are on the crystal's structure and ground state.", "The magnetic order is undecided, since the lowest states are too close to rank with confidence.", "The magnetic order is in doubt, since the runs that ranked the orders may have filled the orbitals differently.", "Beside the open 4f shell of trivalent Ce, the gap in r²SCAN+rVV10 usually opens at the 4f levels, and one of this size was typically a third of HSE06's in our tests."], "on_the_method": {"known_error": "We have no test on magnets or on bands as narrow as its electrons' and holes', whose masses depend strongly on the functional, and whose real carriers often hop as small polarons."}}, "run_times": {"this_property": ["r²SCAN+rVV10 single point with band energies, 5 runs (12 atoms, 100 k-points, spin-polarised): from 1.7 min (bands at 252 k-points) to 5.5 min (bands at 320 k-points) on 16 vCPUs, summing to 18 min.", "BoltzTraP2, band interpolation and Boltzmann transport (12 atoms, 8 bands, 511 irreducible k-points): 5 s on 4 vCPUs (AMD EPYC).", "Together these used 4.8 vCPU-hours."]}}